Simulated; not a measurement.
{"formula": "Hf5NiSb3", "space_group": "P6_3/mcm", "property": "plasma frequency and Fermi velocity", "method": {"name": "r²SCAN", "program": "The DFT code and BoltzTraP2 26.3.1", "known_error": "In our tests on 28 metals, its plasma frequencies missed the measured ones by 13% in the median and were mostly too high, most of all in the magnets Fe and FeSn, at 1.7 and 2.6 times the measured."}, "notes": ["BoltzTraP2 interpolated the bands from 324 irreducible k-points. The sums over the Fermi surface are at 300 K, without spin–orbit coupling. The plasma frequency is Drude's, unscreened. All electrons are taken to have one mean free path λ, which isn't calculated. Correlations that make electrons heavier are left out."], "structure": {"cell": {"a": 8.536, "c": 5.692}, "sites": [["Hf", "4d", "1/3", "2/3", 0], ["Hf", "6g", 0.2552, 0, 0.25], ["Ni", "2b", 0, 0, 0], ["Sb", "6g", 0.6106, 0, 0.25]], "relaxed_in": "r²SCAN", "starting_structure": "a calculated one from the Materials Project"}, "values": {"plasma_frequency_eV": 3.18, "rms_fermi_velocity_1e5_m_per_s": 3.54, "resistivity_times_mean_free_path_1e-16_ohm_m2": 19.1, "lowest_plasma_frequency_eV": 2.33, "highest_plasma_frequency_eV": 4.41, "resistivity_times_mean_free_path_along_best_axis_1e-16_ohm_m2": 10.8, "resistivity_times_mean_free_path_along_worst_axis_1e-16_ohm_m2": 31.3}, "ground_state": {"method": "r²SCAN", "program": "dft", "energy_above_hull_meV_per_atom": 11, "magnetic_order": "none"}, "notes_on_the_results": {"notes": ["The plasma frequency is 2.33 eV in the ab plane and 4.41 along c, with a root mean square of 3.18. On their own k-mesh, these sums have 0.61 states per eV and atom at the Fermi level.", "The resistivity times λ is 31.3 × 10⁻¹⁶ Ω m² in the ab plane and 10.8 along c, with a harmonic mean of 19.1."]}, "run_times": {"this_property": ["r²SCAN single point with band energies, 7 runs (18 atoms, 175 k-points): from 21 s (bands at 35 k-points) to 92 s (bands at 320 k-points) on 16 vCPUs (AMD EPYC), summing to 6.2 min.", "BoltzTraP2, band interpolation and Boltzmann transport, 4 runs (18 atoms, 10 bands): from 3 s (35 irreducible k-points) to 4 s (324 irreducible k-points) on 4 vCPUs (Intel Xeon), summing to 13 s.", "Together these used 99 vCPU-minutes."]}}